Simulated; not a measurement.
{"formula": "Bi3SbSe6", "space_group": "P2_1/m", "property": "Seebeck coefficient against doping and temperature", "of": {"carriers": "holes"}, "method": {"name": "Boltzmann equation at a constant relaxation time, on HSE06's bands with spin–orbit coupling, as our own script fitted them to its levels and r²SCAN's", "program": "The DFT code and BoltzTraP2 26.3.1", "known_error": "In our tests on 16 doped crystals with gaps under 1 eV in r²SCAN, it missed 66 measured coefficients by 20 μV/K in the median, and nine in ten by under 70. Our checks add no k-points between the lines that a note describes, so a value can occasionally be off by several times what they show, above all where many bands cross near an edge, as in a supercell."}, "notes": ["Each mass is that of one parabolic band with as many holes and the same conductivity or Seebeck coefficient. Those are of the holes alone, and count the undoped crystal's own among them.", "The values without an axis are for grains of all orientations side by side. In so low a symmetry the axes are the conductivity's principal ones, which are found anew at each doping and temperature.", "While one sign of carrier conducts, the coefficient depends on how the relaxation time changes with energy, and not on its length. The second set of values has scattering in proportion to the density of states, which in doped crystals missed measurements by more, nearly always falling short, and sometimes had the wrong sign.", "The highest power factor is sought among the dopings of 10¹⁷ to 10²¹ per cm³ that give the coefficient the carriers' own sign, and leave the Fermi level within 0.5 eV of the gap.", "Doping only moves the Fermi level in the static crystal's bands, which is crude at 10²¹ per cm³. Phonon drag and polarons are left out, and whether the crystal can be so doped or so heated isn't calculated.", "The remaining notes are on the crystal's structure and ground state.", "The ground state's band edges weren't searched for again with spin–orbit coupling, so its gap with that may be too wide. The ground state's two gaps alone don't show whether spin–orbit coupling has inverted the bands.", "Without spin–orbit coupling, the gap in r²SCAN+rVV10 of a compound of Pb, Bi or Po can be far wider than the real one, as it is in PbTe and Bi₂Te₃.", "With spin–orbit coupling a gap in r²SCAN+rVV10 is usually too narrow, unless the bands are inverted, so it needn't be nearer the real one than the gap without."], "caution": "Some of these results are doubtful; see the notes after them.", "structure": {"cell": {"a": 12.197, "b": 4.093, "c": 12.313, "beta": 107.94}, "sites": [["Bi", "2e", 0.0451, 0.25, 0.3364], ["Bi", "2e", 0.4246, 0.25, 0.8526], ["Bi", "2e", 0.6528, 0.25, 0.5692], ["Sb", "2e", 0.8157, 0.25, 0.0231], ["Se", "2e", 0.0349, 0.25, 0.8861], ["Se", "2e", 0.2344, 0.25, 0.2616], ["Se", "2e", 0.3906, 0.25, 0.0688], ["Se", "2e", 0.431, 0.25, 0.608], ["Se", "2e", 0.752, 0.25, 0.2088], ["Se", "2e", 0.8702, 0.25, 0.5069]], "relaxed_in": "r²SCAN+rVV10", "starting_structure": "a calculated one from the Alexandria database"}, "values": {"net_doping_per_cm3": [1e+18, 1e+19, 1e+20, 1e+21], "seebeck_coefficient_microvolt_per_K": {"300 K": [582, 385, 195, 36], "600 K": [659, 467, 271, 99], "900 K": [-61, 475, 320, 138]}, "seebeck_coefficient_with_scattering_by_density_of_states_microvolt_per_K": {"300 K": [514, 316, 132, 36], "600 K": [586, 418, 225, 70], "900 K": [-413, 296, 276, 102]}, "seebeck_coefficient_by_axis_microvolt_per_K": {"best conducting": {"300 K": [582, 384, 198, 52], "600 K": [670, 479, 284, 116], "900 K": [-126, 480, 335, 153]}, "second": {"300 K": [577, 380, 189, 7], "600 K": [640, 445, 248, 58], "900 K": [12, 455, 287, 99]}, "third": {"300 K": [600, 402, 207, 45], "600 K": [675, 482, 286, 119], "900 K": [106, 503, 336, 151]}}, "conductivity_over_relaxation_time_1e18_per_ohm_m_s": {"300 K": [0.027, 0.27, 2.4, 12], "600 K": [0.017, 0.17, 1.6, 11], "900 K": [0.047, 0.13, 1.2, 9.8]}, "conductivity_over_relaxation_time_by_axis_1e18_per_ohm_m_s": {"best conducting": {"300 K": [0.039, 0.39, 3.5, 19], "600 K": [0.025, 0.25, 2.4, 18], "900 K": [0.085, 0.21, 2.0, 17]}, "second": {"300 K": [0.033, 0.32, 2.9, 12], "600 K": [0.018, 0.18, 1.7, 9.6], "900 K": [0.039, 0.13, 1.2, 7.8]}, "third": {"300 K": [0.0093, 0.092, 0.88, 4.5], "600 K": [0.0065, 0.064, 0.62, 4.7], "900 K": [0.016, 0.054, 0.52, 4.4]}}, "undoped_seebeck_coefficient_microvolt_per_K": {"600 K": -426, "900 K": -292}, "undoped_seebeck_coefficient_with_scattering_by_density_of_states_microvolt_per_K": {"600 K": -680, "900 K": -461}, "undoped_seebeck_coefficient_by_axis_microvolt_per_K": {"best conducting": {"600 K": -499, "900 K": -340}, "second": {"600 K": -343, "900 K": -232}, "third": {"600 K": -224, "900 K": -149}}, "undoped_conductivity_over_relaxation_time_1e18_per_ohm_m_s": {"600 K": 0.0023, "900 K": 0.055}, "undoped_conductivity_over_relaxation_time_by_axis_1e18_per_ohm_m_s": {"best conducting": {"600 K": 0.0041, "900 K": 0.11}, "second": {"600 K": 0.002, "900 K": 0.044}, "third": {"600 K": 0.0007, "900 K": 0.017}}, "undoped_carriers_of_each_sign_per_cm3": {"600 K": 3.1e+16, "900 K": 9.8e+17}, "fermi_level_below_the_valence_band_top_eV": {"300 K": [-0.12, -0.06, 0.01, 0.12], "600 K": [-0.3, -0.18, -0.05, 0.11], "900 K": [-0.46, -0.32, -0.14, 0.08]}, "conductivity_mass_in_electron_masses": {"300 K": [1.0, 1.1, 1.2, 2.4], "600 K": [1.7, 1.7, 1.8, 2.6], "900 K": [2.2, 2.2, 2.3, 2.9]}, "seebeck_mass_in_electron_masses": {"300 K": [2.0, 2.0, 2.0, 1.2], "600 K": [1.9, 1.9, 1.9, 1.8], "900 K": [1.9, 1.9, 1.9, 1.8]}, "highest_power_factor_over_relaxation_time_1e10_W_per_m_K2_s": {"300 K": 9.3, "600 K": 14, "900 K": 20}, "doping_at_that_power_factor_per_cm3": {"300 K": 1e+20, "600 K": 3e+20, "900 K": 6e+20}, "seebeck_coefficient_at_that_power_factor_microvolt_per_K": {"300 K": 175, "600 K": 184, "900 K": 177}, "gap_of_these_bands_eV": 0.86}, "ground_state": {"method": "r²SCAN+rVV10", "program": "dft", "energy_above_hull_meV_per_atom": 24, "magnetic_order": "none"}, "notes_on_the_results": {"notes": ["The bands are r²SCAN's, corrected by a fit to HSE06's own levels at 35 k-points. Near the edges the fit misses a point that is left out of it by about 5 meV, on average.", "The bands have a gap of 0.86 eV, against a gap of 0.66 eV in r²SCAN with spin–orbit coupling. HSE06 was made self-consistent on a thin k-mesh, which can widen a narrow gap by about 0.05 eV.", "Within 0.3 eV of their top, the valence bands have maxima at a point near k = (0.5, 0.17, −0.36) (2 valleys), at a point near k = (0.47, 0, −0.19) (2 valleys, 0.03 eV lower), at Γ (one valley, 0.21 eV lower), at the zone-boundary point k = (0, 0, 0.5) (one valley, 0.21 eV lower) and further off at other points. Here k is in the reciprocal axes of the conventional cell. Valleys with a barrier of under 15 meV between them count as one. Where two bands cross, the interpolation can make the crossing look like a valley.", "The sums count the calculated bands' states within 1.2 eV of the band edges, with BoltzTraP2's limit on the Fermi function's argument (fd._FD_XMAX) set to 60. For the second set, our script finds the mean squared velocity at each energy in bins of 0.005 meV, on up to eight randomly shifted k-meshes.", "BoltzTraP2 interpolated the bands from 769 k-points that symmetry leaves distinct, and misses further points near the edges by about 1 meV. The crystal's lattice planes lie up to 11.7 Å apart, so each k-point near a band edge was put on a line of 12 across the zone, at right angles to those planes. As a check, the sums were repeated with lines of half as many, and with a Fourier series that is smoother from one line to the next, each time with other random shifts. That changes the given tables of Seebeck coefficients and conductivities by 2% or less, with a coefficient's size taken as at least 86 μV/K and at most 500.", "The undoped crystal's own electrons and holes change the coefficient by 10 μV/K or more up to 10¹⁹ per cm³ at 900 K, and the second set's often at heavier doping and lower temperature too. Those values, of which some even have their sign reversed, hang on the gap, and on giving electrons and holes the same relaxation time.", "The undoped values hang on the gap, and the coefficient above all on the assumption that electrons and holes have the same relaxation time. At 600 K they hold only for a perfect crystal, since a real one's defects can outnumber so few carriers. At 300 K so few carriers cross the gap that they aren't given."]}, "run_times": {"this_property": ["r²SCAN single point (20 atoms, 18 k-points): 15 s on 4 vCPUs (AMD EPYC 9R14).", "r²SCAN single point (20 atoms, 81 k-points): 10 s on 16 vCPUs (AMD EPYC).", "r²SCAN single point with band energies, 3 runs (20 atoms, 18 k-points): from 15 s (bands at 51 k-points) to 32 s (bands at 48 k-points) on 16 vCPUs (AMD EPYC), summing to 68 s.", "r²SCAN single point with band energies (20 atoms, 18 k-points, bands at 15 k-points): 40 s on 4 vCPUs (Intel Xeon Platinum 8488C).", "r²SCAN+SOC single point with band energies, 12 runs (20 atoms, 18 k-points): from 23 s (bands at 5 k-points) to 2.1 min (bands at 41 k-points) on 16 vCPUs, summing to 14 min.", "Gaussian-process model of a hybrid's correction to the bands, 3 runs: 2 to 3 s each on 4 vCPUs (AMD EPYC), summing to 7 s.", "HSE06+SOC single point with band energies, 5 runs (20 atoms, 8 k-points, bands at 6 k-points, light settings): 2.1 to 2.9 min each on 32 vCPUs (AMD EPYC), summing to 13 min.", "r²SCAN+SOC single point with band energies, 9 runs (20 atoms, 18 k-points): from 64 s to 6.0 min (both of those: bands at 48 k-points) on 16 vCPUs (Intel Xeon), summing to 30 min.", "BoltzTraP2, band interpolation and Boltzmann transport, 3 runs (20 atoms, 17 bands): from 30 s (769 irreducible k-points) to 74 s (649 irreducible k-points) on 4 vCPUs (AMD EPYC), summing to 2.6 min.", "BoltzTraP2, band interpolation and search for valleys (20 atoms, 17 bands, 344 irreducible k-points): 16 s on 4 vCPUs (AMD EPYC).", "Together these used 19 vCPU-hours."]}}